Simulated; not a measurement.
{"formula": "Mg2Mn3O7", "space_group": "P-1", "property": "electric field gradients and quadrupole couplings", "method": {"name": "r²SCAN+U (U = 1.7 eV on Mn)", "program": "dft", "known_error": "In our tests on 74 crystals, none a known magnet or with a U, 83 quadrupole couplings lay typically 10% from the measured ones, but small ones can be far off, and in four salts with nearly degenerate d orbitals Fe's Mössbauer splittings were mostly 1.6 to 3 times too large."}, "notes": ["The gradients are for atoms at rest. Vzz is the tensor's principal value of largest size. A coupling is the size of eQVzz/h, for the isotope's tabulated quadrupole moment Q (Stone, IAEA, INDC(NDS)-0833, 2021). A site's number counts its element's sites in the structure's order.", "The gradients are those of the magnetic state, whose order, uneven filling of the orbitals or slight distortion can give a site a gradient or an asymmetry that the structure's symmetry forbids. Where it makes a site's atoms differ, the largest is given. An NQR line leaves out the hyperfine field of that order, which would split it.", "The remaining notes are on the crystal's structure and ground state.", "In our tests on oxides, the gap in r²SCAN with a U missed measured ones by 0.5 eV on average, and was about as often too wide as too narrow.", "r²SCAN+U can choose the wrong magnetic order, or give one to a crystal that really has none."], "caution": "Some of these results are doubtful; see the notes after them.", "values": {"sites": {"Mg1": {"Vzz_1e21_V_per_m2": -1.01, "asymmetry": 0.75, "isotope": "25Mg", "quadrupole_coupling_size_MHz": 4.84, "highest_NQR_line_MHz": 1.33}, "Mg2": {"Vzz_1e21_V_per_m2": -1.41, "asymmetry": 0.46, "isotope": "25Mg", "quadrupole_coupling_size_MHz": 6.78, "highest_NQR_line_MHz": 1.96}, "Mn1": {"Vzz_1e21_V_per_m2": 5.33, "asymmetry": 0.19, "Vzz_axis": "at 13° to its shortest bond (to O)", "isotope": "55Mn", "quadrupole_coupling_size_MHz": 42.5, "highest_NQR_line_MHz": 12.7}, "Mn2": {"Vzz_1e21_V_per_m2": 2.76, "asymmetry": 0.7, "Vzz_axis": "at 16° to its shortest bond (to O)", "isotope": "55Mn", "quadrupole_coupling_size_MHz": 22.0, "highest_NQR_line_MHz": 6.11}, "Mn3": {"Vzz_1e21_V_per_m2": -1.58, "asymmetry": 0.51, "Vzz_axis": "at 16° to its shortest bond (to O)", "isotope": "55Mn", "quadrupole_coupling_size_MHz": 12.6, "highest_NQR_line_MHz": 3.61}, "O1": {"Vzz_1e21_V_per_m2": 3.67, "asymmetry": 0.9, "isotope": "17O", "quadrupole_coupling_size_MHz": 2.27, "highest_NQR_line_MHz": 0.611}, "O2": {"Vzz_1e21_V_per_m2": -3.23, "asymmetry": 0.74, "isotope": "17O", "quadrupole_coupling_size_MHz": 2.0, "highest_NQR_line_MHz": 0.552}, "O3": {"Vzz_1e21_V_per_m2": 5.02, "asymmetry": 0.72, "isotope": "17O", "quadrupole_coupling_size_MHz": 3.11, "highest_NQR_line_MHz": 0.861}, "O4": {"Vzz_1e21_V_per_m2": -4.85, "asymmetry": 0.56, "isotope": "17O", "quadrupole_coupling_size_MHz": 3.0, "highest_NQR_line_MHz": 0.853}, "O5": {"Vzz_1e21_V_per_m2": -5.76, "asymmetry": 0.69, "isotope": "17O", "quadrupole_coupling_size_MHz": 3.57, "highest_NQR_line_MHz": 0.993}, "O6": {"Vzz_1e21_V_per_m2": -5.92, "asymmetry": 0.83, "isotope": "17O", "quadrupole_coupling_size_MHz": 3.66, "highest_NQR_line_MHz": 0.996}, "O7": {"Vzz_1e21_V_per_m2": -5.16, "asymmetry": 0.87, "isotope": "17O", "quadrupole_coupling_size_MHz": 3.19, "highest_NQR_line_MHz": 0.862}}}, "structure": {"cell": {"a": 6.024, "b": 6.471, "c": 7.727, "alpha": 114.34, "beta": 98.19, "gamma": 104.45}, "sites": [["Mg", "2i", 0.1606, 0.1617, 0.4363], ["Mg", "2i", 0.3215, 0.1939, 0.0334], ["Mn", "2i", 0.0792, 0.5831, 0.7264], ["Mn", "2i", 0.2238, 0.7142, 0.1433], ["Mn", "2i", 0.3588, 0.86, 0.5786], ["O", "2i", 0.0837, 0.7969, 0.3769], ["O", "2i", 0.0994, 0.3754, 0.0888], ["O", "2i", 0.168, 0.9243, 0.7561], ["O", "2i", 0.2299, 0.5241, 0.5181], ["O", "2i", 0.3498, 0.6372, 0.9328], ["O", "2i", 0.352, 0.0658, 0.2319], ["O", "2i", 0.463, 0.1818, 0.6137]], "relaxed_in": "r²SCAN+U (U = 1.7 eV on Mn)", "starting_structure": "a calculated one from the Materials Project"}, "ground_state": {"method": "r²SCAN+U", "program": "dft", "energy_above_hull_meV_per_atom": 51, "magnetic_order": "antiferromagnetic"}, "notes_on_the_results": {"notes": ["By Löwdin's projections, Mn1's d orbitals hold 5.07 electrons, and dxy + dx²−y² − (dxz + dyz)/2 − dz² is +0.41, with z along the axis of Vzz; Mn2's d orbitals hold 5.06 electrons, and dxy + dx²−y² − (dxz + dyz)/2 − dz² is +0.24, with z along the axis of Vzz; Mn3's d orbitals hold 4.98 electrons, and dxy + dx²−y² − (dxz + dyz)/2 − dz² is 0.00, with z along the axis of Vzz. These counts move charge from anions to cations, so they compare only between sites with like neighbours, and to about 0.03 electron. A positive imbalance makes Vzz more positive, but uneven p orbitals, which aren't counted, often outweigh it.", "Where the asymmetry is near 1, Vzz's sign and axis say little.", "The remaining notes are on the crystal's structure and ground state.", "The electrons with a U may settle in several states, and this is the lowest that a search found in this cell."]}, "run_times": {"this_property": ["r²SCAN+U single point with electric field gradients (48 atoms, 96 k-points, spin-polarised): 3.7 min on 16 vCPUs (AMD EPYC).", "r²SCAN+U single point (48 atoms, 96 k-points, spin-polarised): 3.4 min on 16 vCPUs (AMD EPYC).", "Together these used 1.9 vCPU-hours."]}}